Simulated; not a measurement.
{"formula": "SrTiO3", "space_group": "Imma", "property": "point defect", "of": {"defect": "Ti on Sr's site"}, "method": {"name": "HSE06 supercell at one k-point, with the atoms held where r²SCAN left them after a search in PBEsol, and corrected for its size", "program": "VASP 6.6.1, with our DFT code for the band gap and the permittivities, and pydefect 0.10.1 for the correction"}, "notes": ["Charges from +2 to 0 were calculated, in a supercell of 60 atoms whose images lie 9.6 Å apart. There, at one mean-value k-point, away from Γ, VASP relaxed 13 defect structures with PBEsol, and then, with r²SCAN, the best at each charge that the defect held. A relaxation stops, often at its first step in the second functional, once it is predicted to gain under 4 meV more in the first or 8 meV in the second, and that gain is counted. One that runs out of steps may have up to 50 meV left. The size correction (after Kumagai and Oba) uses a static permittivity taken as over 200. In our DFT code's perturbation theory with r²SCAN a polar vibration is imaginary, at 91i cm⁻¹, so the crystal has no static permittivity of its own, and that vibration is taken as real and very soft.", "VASP then ran HSE06 on four of the defect's structures and on the perfect cell, with the atoms held. Those are the states that were stable in r²SCAN or might become so, with any other spin that lay lowest in PBEsol but that neither of the two could hold, and the hybrid hasn't tested any other charge. The valence-band top is the perfect cell's highest level, moved by r²SCAN's step from its k-point to the true top, and the gap of 3.4 eV is HSE06's by our DFT code.", "Where Ti has a partly filled d or f shell, its levels are less sure, since its structures and spins come from semilocal functionals, and a hybrid too can misplace such a shell.", "Each charge's spin was chosen at a k-point that splits degenerate levels, and in PBEsol unless another came close there, so a higher one may be the true one. Only the nearest neighbours are listed, so longer bonds may be left out.", "In such a compound of Ti, HSE06's gap may be too wide as well as too narrow, and the levels' depths err with it.", "The remaining notes are on the crystal's structure and ground state.", "The gap in r²SCAN is typically 20 to 30% too narrow, by our tests."], "caution": "Some of these results are doubtful; see the notes after them.", "values": {"host_band_gap_eV": 3.38, "stable_charges": [2, 1, 0], "further_charges_may_be_stable": true, "transition_levels": [{"charges": "+2/+1", "above_valence_band_eV": 2.5, "below_conduction_band_eV": 0.88}, {"charges": "+1/0", "above_valence_band_eV": null, "below_conduction_band_eV": null}]}, "structure": {"cell": {"a": 5.522, "b": 7.805, "c": 5.53}, "sites": [["Sr", "4e", 0, 0.25, 0.5003], ["Ti", "4a", 0, 0, 0], ["O", "4e", 0, 0.25, 0.0228], ["O", "8g", 0.25, 0.5115, 0.25]], "relaxed_in": "r²SCAN", "starting_structure": "a calculated one from the Open Quantum Materials Database"}, "ground_state": {"method": "r²SCAN", "program": "our DFT code", "energy_above_hull_meV_per_atom": 0, "magnetic_order": "none"}, "notes_on_the_results": {"notes": ["By its imaginary polar vibration the perfect crystal would distort at 0 K, and these numbers are for the undistorted form.", "As the Fermi level rises through the gap, the defect's charge goes from +2 to +1, then 0. (+2/+1) lies 2.50 eV above the valence-band top and 0.88 eV below the conduction-band bottom. (+1/0) isn't settled: at a charge of 0, a further electron may well be held like the one before it, but this method can't show by how much. It isn't known whether the defect can turn negative.", "Counting from the valence-band top, the study from r²SCAN's energies, in the same gap, has (+2/+1) at 2.59 eV; (+1/0) not settled. That study's energy at a charge of +1 isn't plain r²SCAN's, whose self-interaction tends to spread a carrier. The trapped electron's energy is taken from its orbital, as calculated in the same structure without that carrier.", "At a charge of +2, it has 5 O at 1.91 to 2.01 Å, where Sr had 12 O at 2.64 to 2.89 Å (of which 7 O are now 2.98 to 3.67 Å away), and lies 1.1 Å off the site. At a charge of +1, with one unpaired electron and 95% of the atoms' spin on one Ti, it has 7 O at 2.03 to 2.93 Å, where Sr had 12 O at 2.64 to 2.89 Å (of which 5 O are now 3.37 to 3.61 Å away), and lies 1.0 Å off the site.", "With self-interaction taken out, the study in r²SCAN traps an electron 0.79 eV from the conduction-band bottom, at a charge of +1. Methods can differ by half an eV or more on such a carrier, even on one structure.", "These further numbers aren't settled. By HSE06's own states, at +2, +1 and 0, (+1/0) lies 0.37 eV inside the conduction band.", "The remaining notes are on the crystal's structure and ground state.", "The crystal's relaxation began in space group Pnma with 20 atoms in the primitive cell, and ended within 0.03 Å of the higher symmetry of space group Imma."], "on_the_method": {"known_error": "This sort of defect wasn't checked systematically, but donors' levels deeper than 0.1 eV were 0.3 eV from measured ones on average, and anion vacancies' 0.5 eV."}}, "run_times": {"this_property": ["Our DFT code, r²SCAN single point, 2 runs (10 atoms): 5 s (4×4×4 k-mesh) and 11 s (300 k-points) on 4 vCPUs (Intel Xeon).", "Our DFT code, HSE06 single point with band energies (10 atoms, 4×4×4 k-mesh, bands at 4 k-points): 26 s on 16 vCPUs (Intel Xeon).", "Our DFT code, r²SCAN single point with band energies (10 atoms, 6×6×6 k-mesh, bands at 4 k-points): 8 s on 4 vCPUs (Intel Xeon).", "Our DFT code, r²SCAN DFPT Γ-point phonons, permittivity and Born charges with their ground state (10 atoms, 5×5×5 k-mesh, further k-points of its own for the field's response): 18 s on 16 vCPUs (AMD EPYC).", "pydefect, finite-size charge corrections, 16 runs: 2 to 3 s each on 4 vCPUs, summing to 35 s.", "Its runs, timed or not, include those on the perfect crystal, and the semilocal search for the defect's structures."]}}